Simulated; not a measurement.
{"formula": "ZrNb2Al4", "space_group": "I4/mmm", "property": "electric field gradients and quadrupole couplings", "method": {"name": "r²SCAN", "program": "dft", "known_error": "In our tests on 74 crystals, 83 quadrupole couplings of various elements lay typically 10% from the measured ones, and within 25% four times in five, though small ones can be far off."}, "notes": ["The gradients are for atoms at rest. Vzz is the tensor's principal value of largest size. A coupling is the size of eQVzz/h, for the isotope's tabulated quadrupole moment Q (Stone, IAEA, INDC(NDS)-0833, 2021)."], "caution": "Some of these results are doubtful; see the notes after them.", "values": {"sites": {"Zr": {"Vzz_1e21_V_per_m2": 3.55, "asymmetry": 0.0, "isotope": "91Zr", "quadrupole_coupling_size_MHz": 15.1, "highest_NQR_line_MHz": 4.53}, "Nb": {"Vzz_1e21_V_per_m2": -8.45, "asymmetry": 0.0, "isotope": "93Nb", "quadrupole_coupling_size_MHz": 65.3, "highest_NQR_line_MHz": 10.9}, "Al": {"Vzz_1e21_V_per_m2": -3.11, "asymmetry": 0.04, "Vzz_axis": "at right angles to c", "isotope": "27Al", "quadrupole_coupling_size_MHz": 11.0, "highest_NQR_line_MHz": 3.3}}}, "structure": {"cell": {"a": 6.738, "c": 5.415}, "sites": [["Zr", "2a", 0, 0, 0], ["Nb", "4d", 0, 0.5, 0.25], ["Al", "8h", 0.3047, 0.3047, 0]], "relaxed_in": "r²SCAN", "starting_structure": "a calculated one from the Alexandria database"}, "ground_state": {"method": "r²SCAN", "program": "dft", "energy_above_hull_meV_per_atom": 22, "magnetic_order": "none"}, "notes_on_the_results": {"notes": ["Among the atoms of Al, Vzz lies along 2 different directions.", "By Löwdin's projections, Al's p orbital along the axis of Vzz holds 0.86 electrons, and the two across it 0.74 each on average. These counts move charge from anions to cations, so they compare only between sites with like neighbours, and to about 0.03 electron. In our tests an imbalance of under 0.2 electron followed the gradient poorly.", "At Zr and Nb, a coarser mesh of k-points may change the gradient by up to a quarter, or by 0.04 × 10²¹ V/m² where it is small."]}, "run_times": {"this_property": ["r²SCAN single point with electric field gradients (7 atoms, 15×15×15 k-mesh): 8 s on 16 vCPUs (AMD EPYC).", "r²SCAN single point with electric field gradients (7 atoms, 1,536 k-points): 12 s on 4 vCPUs (AMD EPYC).", "r²SCAN single point (7 atoms, 9×9×9 k-mesh): 13 s on 4 vCPUs (AMD EPYC).", "Together these used 3.8 vCPU-minutes."]}}